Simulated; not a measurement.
{"series": "Defects between the atoms in GaSb, at a charge of +1, as scatterers of heat", "what_changes": "the guest", "about": "These values are gathered from the members' own records, and the series may have further members that aren't given here. A pair of members is compared in the methods that have both. The methods disagree on it if two put it in opposite orders, each by more than any stated margin, and it's otherwise too close to tell if one is within that margin. Signs are counted likewise. A percentage is null where the mean size is within the margin. Agreement between methods doesn't show that they're right.", "quantities": [{"quantity": "the thermal resistivity that 1e20 defects per cm³ add at 300 K, in m K/kW"}, {"quantity": "the fall in the conductivity, as a mean over directions, at 300 K with 1e20 defects per cm³, in per cent"}]}